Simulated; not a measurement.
{"formula": "SrMnN2", "space_group": "P2_1/c", "property": "lattice thermal conductivity", "of": {"temperature_K": 300}, "method": {"name": "the phonons' Boltzmann equation with three-phonon, four-phonon and isotope scattering but none by spins, and wave-like tunnelling between branches, on forces from r²SCAN", "program": "The DFT code, phono3py 4.13 and FourPhonon 1.3, with our own scripts for the force constants", "known_error": "In our test of r²SCAN near 300 K on 44 crystals that are bonded in three dimensions, it lay typically 13% above single crystals' measured values and 50% above polycrystals', and one in ten was off by a factor of 2. None of those was a metal or a magnet, or held hydrogen."}, "notes": ["The crystal is taken as perfectly ordered, and any mixing of its elements on one kind of site, as in a solid solution, would usually lower the conductivity, and greatly if their masses differ widely.", "The conductivity is a mean over directions, for the perfect lattice as it is at 0 K, whether or not that survives to this temperature.", "The force constants were fitted to the forces in 80 randomly displaced supercells, without the long-range forces of Born charges, for which the crystal's gap in r²SCAN is too narrow.", "The forces are those of the antiferromagnetic state that was calculated, at 0 K. Heat that the spins carry is left out, and so is their scattering of phonons. That scattering would lower the lattice's part, above all where the spins are disordered. In our test at 300 K, MnF₂, MnO and MnTe, and NiO and Fe₂O₃ with a U, came out at 0.7 to 1.4 times their measured conductivities, but Cr₂O₃ at 3.4 times.", "The strongest bonds set the cubic forces' share, which says little of a loosely held atom.", "The carriers' medians are weighted by the heat that each mode carries, and that of the free path needn't be the product of the other two. These medians follow whichever modes still carry the heat, so more scattering can raise them.", "Branches are counted from the lowest at each wavevector.", "The phonons' mesh has 441 wavevectors, and a listed mode's share of the heat is that of all its equivalent wavevectors together. The modes nearest Γ also stand for the longer waves that the mesh misses, so their shares, and those of the lowest frequencies, depend on the mesh.", "Tunnelling between branches is in the conductivity, and is left out of the shares of the heat and of the medians.", "An element's sites are numbered in the order in which the structure lists them.", "The heat capacity and the diffusivity too are the vibrations' alone.", "Wavevectors q are in the reciprocal axes of the conventional cell.", "The remaining notes are on the crystal's structure and ground state.", "r²SCAN can choose the wrong magnetic order, or give one to a crystal that really has none."], "caution": "The crystal's structure or ground state is in some doubt; see the notes after the results.", "structure": {"cell": {"a": 6.028, "b": 7.492, "c": 5.522, "beta": 112.24}, "sites": [["Sr", "4e", 0.1597, 0.081, 0.3262], ["Mn", "4e", 0.3835, 0.6407, 0.4317], ["N", "4e", 0.2875, 0.0915, 0.9218], ["N", "4e", 0.2475, 0.712, 0.0885]], "relaxed_in": "r²SCAN", "starting_structure": "a calculated one from the Materials Project"}, "values": {"conductivity_W_per_m_K": 2.5, "conductivity_by_axis_W_per_m_K": {"a": 2.7, "b": 2.3, "c": 2.4}, "principal_conductivities_W_per_m_K": [2.3, 2.3, 2.7], "isotopically_pure_conductivity_W_per_m_K": 2.5, "conductivity_in_100_nm_grains_W_per_m_K": 2.0, "conductivity_by_axis_within_one_100_nm_grain_W_per_m_K": {"a": 2.1, "b": 2.0, "c": 2.0}, "frequency_below_which_heat_is_carried_in_100_nm_grains_cm-1": {"50%": 65, "90%": 224}, "percent_of_heat_by_the_lowest_three_branches_in_100_nm_grains": 60, "lattice_thermal_diffusivity_mm2_per_s": 1.1, "isochoric_heat_capacity_MJ_per_m3_K": 2.3, "heat_carriers": {"median_free_path_nm": 11, "median_speed_km_per_s": 2.4, "median_lifetime_ps": 4.5, "percent_of_heat_capacity_that_carries_half_the_heat": 1.2}, "frequency_below_which_heat_is_carried_cm-1": {"50%": 56, "90%": 187}, "percent_of_heat_by_frequency_cm-1": {"0 to 50": 46, "50 to 100": 30, "100 to 150": 11, "150 to 200": 3, "200 to 250": 2, "250 to 300": 2, "300 to 350": 2, "over 350": 3}, "percent_of_heat_by_branch": {"1": 16, "2": 30, "3": 21, "4": 4, "5": 3, "6": 3, "7 to 48": 24}, "modes_that_carry_the_most_heat": [{"branch": 3, "at": "q = (1/7, 0, 0)", "equivalent_wavevectors": 2, "frequency_cm-1": 45, "speed_km_per_s": 5.2, "lifetime_ps": 14, "percent_of_heat": 3.0}, {"branch": 2, "at": "q = (1/7, 0, 0)", "equivalent_wavevectors": 2, "frequency_cm-1": 22, "speed_km_per_s": 3.0, "lifetime_ps": 42, "percent_of_heat": 2.9}, {"branch": 2, "at": "q = (0, 0, 1/9)", "equivalent_wavevectors": 2, "frequency_cm-1": 21, "speed_km_per_s": 3.6, "lifetime_ps": 32, "percent_of_heat": 2.9}, {"branch": 3, "at": "q = (0, 0, 1/9)", "equivalent_wavevectors": 2, "frequency_cm-1": 36, "speed_km_per_s": 4.6, "lifetime_ps": 19, "percent_of_heat": 2.8}, {"branch": 3, "at": "q = (1/7, 1/7, 0)", "equivalent_wavevectors": 4, "frequency_cm-1": 56, "speed_km_per_s": 4.8, "lifetime_ps": 8.2, "percent_of_heat": 2.3}, {"branch": 2, "at": "q = (0, 1/7, 0)", "equivalent_wavevectors": 2, "frequency_cm-1": 19, "speed_km_per_s": 2.9, "lifetime_ps": 46, "percent_of_heat": 2.3}, {"branch": 3, "at": "q = (1/7, 0, −1/9)", "equivalent_wavevectors": 2, "frequency_cm-1": 49, "speed_km_per_s": 5.3, "lifetime_ps": 9.8, "percent_of_heat": 2.1}, {"branch": 2, "at": "q = (1/7, 1/7, 0)", "equivalent_wavevectors": 4, "frequency_cm-1": 30, "speed_km_per_s": 3.0, "lifetime_ps": 18, "percent_of_heat": 2.0}], "heat_capacity_weighted_anharmonic_linewidth_percent_of_frequency": 3.2, "cubic_forces_at_classical_thermal_displacements_percent_of_harmonic": 18, "four_phonon_percent_of_heat_carrying_phonons_scattering": 9, "tunnelling_percent_of_conductivity": 13}, "ground_state": {"method": "r²SCAN", "program": "dft", "energy_above_hull_meV_per_atom": 31, "magnetic_order": "antiferromagnetic"}, "notes_on_the_results": {"notes": ["The direction of the lowest principal value lies along b.", "The conductivity would be 10% higher without four-phonon scattering, and 1% lower in the relaxation-time approximation.", "Our own correction for the longest sound waves, which phono3py's mesh samples poorly, gives 12% of the conductivity.", "The grains' walls are taken to scatter every phonon. The conductivity in grains includes 0.32 W/(m K) of tunnelling, which was calculated again with the walls' scattering added to the modes' widths. The values by axis within one grain include tunnelling.", "Tunnelling isn't calculated again for the mean values without four-phonon scattering and with one isotope of each element, but is held at 0.31 W/(m K).", "By the fitted force constants, the lowest optical mode at Γ is 82 cm⁻¹, with 62% of its kinetic energy on Sr, 23% on N (16% on N2) and 16% on Mn; and the lowest mode of the waves that double the cell, at q = (1/2, 0, 1/2), is 26 cm⁻¹, with 51% of its kinetic energy on Sr, 28% on N (18% on N2 and 10% on N1) and 21% on Mn. Under 40 cm⁻¹ the fit can be off by tens of cm⁻¹, and can hide a weak instability. A mode can be low because its atoms are heavy, so these shares needn't show which atom is held most loosely.", "A separate calculation of its harmonic spectrum, by frozen waves, found no imaginary mode at its own wavevectors.", "The remaining notes are on the crystal's structure and ground state.", "Calculated moments can open a gap as narrow as this crystal's in one that is really a metal, as r²SCAN's do in TaSe₂, though a real gap may also be wider."]}, "run_times": {"this_property": ["Drawing of randomly displaced supercells: 2 s on 4 vCPUs (AMD EPYC).", "r²SCAN single point, 90 runs (spin-polarised): from 26 s (48 atoms, 24 k-points) to 3.3 min (80 atoms, 48 k-points) on 16 vCPUs, summing to 1.9 h.", "phono3py and FourPhonon, phonon Boltzmann transport with three-phonon scattering and randomly sampled four-phonon processes, after a fit of force constants to given forces (16 atoms, 441 three-phonon q-points): 6.1 min on 16 vCPUs (AMD EPYC).", "Together these used 32 vCPU-hours."]}}